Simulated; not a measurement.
{"material": "amorphous Al₆₅Ca₁₉B₁₆ oxynitride with 38% N", "nominal_atomic_percent": {"Al": 29.81, "B": 7.34, "Ca": 8.71, "N": 20.57, "O": 33.57}, "how_its_cells_were_made": "The learned potential PET-MAD-S 1.6 cooled 6 melts of about 98 atoms (starting temperature 3300 to 3900 K) at 90 to 110 K/ps, with its pressure corrected to DFT's, to 45% of their starting temperature, and then to 300 K in a few ps. VASP, in r²SCAN+rVV10 without spin, then relaxed each glass's atoms and volume at 0 K. Springs kept the hot anions from pairing. So fast a quench leaves more disorder than a real glass has, and the composition may really crystallise or unmix.", "caution": "Some of these results are doubtful; see the notes after them.", "cell": "Number 5 of 6. One cell's values scatter about the glass's.", "atoms_in_the_cell": {"Al": 29, "B": 7, "Ca": 9, "N": 20, "O": 33}, "structure": {"method": "A learned potential's quench, last relaxed in r²SCAN+rVV10 by our DFT code.", "cubic_cell_side_angstrom": 10.483, "positions_angstrom": {"Al": [[3.42, 3.34, 5.73], [0.64, 1.85, 9.64], [1.98, 3.96, 7.94], [5.64, 7.33, 1.89], [7.07, 5.89, 7.3], [5.37, 1.08, 6.15], [5.35, 0.04, 1.94], [2.86, 3.48, 0.37], [9.52, 10.0, 8.11], [10.21, 2.26, 6.56], [1.36, 8.17, 4.91], [0.16, 9.65, 0.65], [2.89, 8.56, 1.91], [0.32, 4.58, 1.63], [7.66, 3.59, 5.3], [1.19, 2.95, 4.04], [5.62, 6.3, 9.38], [9.48, 7.3, 6.58], [10.35, 0.29, 4.01], [2.2, 1.0, 1.99], [6.82, 8.75, 6.96], [9.93, 1.92, 1.65], [4.71, 1.01, 9.44], [7.2, 1.78, 0.29], [5.2, 3.45, 8.36], [7.36, 1.7, 3.27], [7.43, 1.16, 8.02], [4.48, 2.73, 3.26], [7.33, 6.45, 4.62]], "B": [[1.19, 5.37, 5.91], [2.61, 9.58, 9.92], [5.19, 3.3, 0.64], [10.23, 6.11, 4.02], [8.23, 0.97, 5.57], [9.55, 7.03, 0.86], [5.22, 5.17, 5.11]], "Ca": [[7.65, 4.97, 1.96], [2.23, 0.25, 7.0], [2.11, 6.39, 10.37], [7.25, 8.97, 0.03], [8.31, 8.83, 3.42], [3.52, 7.0, 7.21], [4.52, 8.72, 4.51], [3.01, 5.66, 3.31], [8.88, 4.32, 9.11]], "N": [[8.54, 0.61, 4.25], [5.64, 1.62, 7.89], [10.3, 0.19, 9.65], [7.83, 7.83, 5.71], [9.38, 8.34, 1.08], [1.88, 8.85, 0.36], [8.94, 0.87, 6.84], [6.13, 8.97, 2.42], [9.67, 5.7, 0.65], [1.75, 4.18, 5.26], [0.96, 2.4, 7.89], [4.44, 2.89, 9.97], [0.35, 6.49, 5.34], [6.62, 5.09, 5.66], [3.32, 10.31, 9.09], [0.43, 0.42, 2.2], [6.38, 4.81, 8.6], [4.57, 4.03, 4.52], [5.93, 0.47, 0.21], [5.59, 1.34, 3.18]], "O": [[2.06, 1.85, 0.45], [0.02, 9.15, 4.5], [5.67, 9.81, 6.14], [3.92, 6.52, 9.28], [8.79, 6.08, 7.65], [7.64, 9.75, 8.28], [9.15, 3.58, 6.17], [7.02, 1.85, 5.68], [8.88, 6.16, 3.78], [4.37, 3.65, 1.7], [10.26, 8.61, 7.43], [0.61, 1.57, 5.06], [10.22, 3.01, 0.29], [8.24, 1.46, 1.67], [2.07, 4.64, 1.48], [3.9, 7.14, 1.67], [6.13, 7.39, 7.92], [2.65, 2.25, 3.21], [4.53, 6.38, 5.24], [10.45, 3.2, 2.79], [3.49, 10.24, 2.1], [2.37, 8.02, 3.48], [6.35, 6.33, 3.15], [1.55, 5.57, 7.24], [1.98, 4.31, 9.59], [2.6, 8.71, 6.02], [0.59, 5.73, 3.06], [6.42, 6.82, 0.37], [8.04, 2.14, 9.3], [3.71, 3.86, 7.38], [7.68, 3.41, 3.58], [6.55, 3.37, 0.79], [3.72, 1.58, 5.77]]}}, "density": {"method": "The volume that VASP's r²SCAN+rVV10 gave after the learned potential's quench.", "known_error": "It was 4% from the measured density (root mean square) in 45 oxide glasses and dense films.", "g_per_cm3": 2.92}, "thermal_conductivity": {"method": "Calculated by the harmonic theory of Allen and Feldman, in r²SCAN+rVV10 without spin, by our plane-wave PAW DFT code. That relaxed the cell's atoms again at its volume, to 0.003 eV/Å, and found its force constants by perturbation theory, at 500 eV and Γ. They were interpolated to 4×4×4 wavevectors, with the long-ranged forces of the Born charges. A mode's diffusivity sums its couplings to the others by the heat flux, and we gave that sum's delta function a Gaussian's standard deviation of 1.5 meV, which is four spacings of the lower half of the modes. The modes have Bose–Einstein statistics, and the structure is frozen at every temperature. Anharmonicity, the long free paths of sound waves, any electrons' heat and a film's interfaces are left out.", "known_error": "It usually reads low, and it failed its check on films. For about 55 bulk oxide glasses at room temperature, it gave a median 0.8 of the measured value, and 0.65 to 1.1 for eight in ten. About a quarter of those were measured as diffusivities, which we multiplied by our own heat capacities. For 19 oxide and nitride films the median was 0.8 too, but that range was 0.5 to 1.6, and it predicted the changes between one laboratory's films no better than assuming none. In–Zn and In–Ga–Zn oxides read 0.45 to 0.75, and no oxide of Hf or Zr could be checked. Other temperatures are nearly unchecked, and the cold values can be much lower still, as Si₃N₄'s was at 100 K.", "at_300_k_w_per_m_k": 1.12, "along_x_y_and_z_at_300_k_w_per_m_k": [1.09, 1.06, 1.23], "by_temperature_w_per_m_k": {"100 K": 0.502, "150 K": 0.747, "200 K": 0.919, "250 K": 1.04, "300 K": 1.12, "400 K": 1.23, "500 K": 1.3, "600 K": 1.33}}, "dielectric_response": {"method": "Perturbation theory in r²SCAN+rVV10 by our DFT code, on a shifted 2×2×2 mesh, with the ions' part from the harmonic modes at Γ. One soft mode can dominate that part in a cell.", "known_error": "These weren't themselves checked against measurements. In 356 oxide cells both constants were a median 2% above those of a method in VASP, whose static constant erred by about 25% against measured oxides. That one was 1.6 to 1.8 times too high for five of nine films with much La or Zr, and only 0.4 to 0.6 of the four highest measured constants, those of Nb₂O₅, SrTa₂O₆, LaLuO₃ and a bismuth borate.", "electronic_dielectric_constant": 3.31, "static_dielectric_constant": 9.65, "mean_born_charges_e": {"Al": 2.6, "B": 1.82, "Ca": 2.42, "N": -2.24, "O": -1.97}}, "notes_on_the_results": {"caution": ["In this cell, as last relaxed in r²SCAN+rVV10 by our DFT code, boron has only two neighbours within 2 Å at 2 of 7 sites. The learned potential's fast quench often leaves such atoms, which a real glass needn't have. In r²SCAN+rVV10, cells with them typically have a harmonic mode at 1,800 to 2,100 cm⁻¹, which cells without them lack."]}, "run_times": ["r²SCAN+rVV10 relaxation, perturbation theory with a field and Allen–Feldman sums in our DFT code (98 atoms): 386 s on 16 vCPUs (AMD EPYC)."]}